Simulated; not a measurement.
{"formula": "RbTlTe5", "space_group": "Cm", "property": "spin–orbit splittings at the band edges", "method": {"name": "r²SCAN with spin–orbit coupling", "program": "dft", "known_error": "In our tests on 11 semiconductors with no atom heavier than tellurium, r²SCAN's split-off energies were typically 5% under the measured ones (in Carrier and Wei, arXiv:cond-mat/0403409), while its gaps are usually too narrow, and its spin splittings have had only one test against measurement (Sakano et al., arXiv:1205.3005)."}, "notes": ["The bands, and so the gap, were made self-consistent with spin–orbit coupling, with no atom moved.", "Coordinates of k are in the reciprocal axes of the conventional cell.", "The remaining notes are on the crystal's structure and ground state.", "The ground state's two gaps alone don't show whether spin–orbit coupling has inverted the bands."], "caution": "Some of these results are doubtful; see the notes after them.", "values": {"r²SCAN_gap_without_the_coupling_eV": 0.15, "r²SCAN_gap_with_the_coupling_eV": 0.11, "valence_top_at": "Γ", "conduction_bottom_at": "near k = (0.47, 0.01, 0.26)", "valence_spin_splitting_meV": 0, "valence_spin_splitting_coefficient_α_eV_Å": 0.2, "conduction_spin_splitting_meV": 4}, "structure": {"cell": {"a": 11.394, "b": 8.945, "c": 5.651, "beta": 116.57}, "sites": [["Rb", "2a", 0, 0, 0], ["Tl", "2a", 0.3806, 0, 0.7112], ["Te", "2a", 0.6846, 0, 0.3397], ["Te", "4b", 0.0832, 0.2588, 0.5833], ["Te", "4b", 0.278, 0.249, 0.1097]], "relaxed_in": "r²SCAN+rVV10", "starting_structure": "a calculated one from the Open Quantum Materials Database"}, "ground_state": {"method": "r²SCAN+rVV10", "program": "dft", "energy_above_hull_meV_per_atom": 9, "magnetic_order": "none"}, "notes_on_the_results": {"notes": ["In so narrow a gap the coupling may have inverted the bands, which this calculation doesn't check.", "r²SCAN's gap with the coupling, 0.11 eV, is well under HSE06's with spin–orbit coupling, 0.37, which can make the spin splittings many times too large.", "Without the coupling, neither edge is a threefold level that lies clear of the other bands, so no split-off energy is given.", "Spins at the valence edge: the band's two branches lie within 1 meV of each other. Near Γ they part by 2αk, with a linear coefficient α of 0.20 eV Å along [0 1 0], 0.05 along [1 0 0], and next to nothing at right angles to both. The spins keep mostly to one axis, roughly along [0 0 1]. Their component along it makes up 94% of their squared length, with each direction of k weighted by its splitting squared. Rashba's pattern makes up 58% of the spins' squared length, with the same weights.", "Spins at the conduction edge: the band's two branches lie 4.0 meV apart. The edge is a valley away from the k-points at which time reversal makes them meet, so it has no linear coefficient. Of such points the band comes nearest to the edge at the zone-boundary point k = (1, 0, 0), 128 meV higher, near which its branches part by 2αk, with α of 0.42 eV Å along [0 1 0], 0.15 roughly along [0 0 1], and next to nothing at right angles to both.", "The remaining notes are on the crystal's structure and ground state.", "In r²SCAN+rVV10, a gap as narrow as this crystal's is often half the real one, or less."]}, "run_times": {"this_property": ["r²SCAN single point, 2 runs (7 atoms): 5 s (36 k-points) and 18 s (175 k-points) on 4 vCPUs (AMD EPYC).", "r²SCAN single point with band energies (7 atoms, 96 k-points, bands at 173 k-points): 12 s on 16 vCPUs (AMD EPYC).", "r²SCAN single point with band energies, 2 runs (7 atoms, 96 k-points): 12 s (bands at 26 k-points) and 40 s (bands at 66 k-points) on 4 vCPUs.", "r²SCAN+SOC single point with band energies (7 atoms, 75 k-points, with a search for the band edges over many further k-points): 31 s on 16 vCPUs (AMD EPYC).", "Together these used 16 vCPU-minutes."]}}